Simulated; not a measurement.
{"formula": "MgP2", "space_group": "Pna2_1", "property": "spin–orbit splittings at the band edges", "method": {"name": "r²SCAN with spin–orbit coupling", "program": "dft", "known_error": "In our tests on 11 semiconductors with no atom heavier than tellurium, r²SCAN's split-off energies were typically 5% under the measured ones (in Carrier and Wei, arXiv:cond-mat/0403409), while its gaps are usually too narrow, and its spin splittings have had only one test against measurement (Sakano et al., arXiv:1205.3005)."}, "notes": ["The bands, and so the gap, were made self-consistent with spin–orbit coupling, with no atom moved.", "Coordinates of k are in the reciprocal axes of the conventional cell.", "The remaining notes are on the crystal's structure and ground state.", "The gap in r²SCAN is typically 20 to 30% too narrow, by our tests."], "values": {"r²SCAN_gap_without_the_coupling_eV": 1.55, "r²SCAN_gap_with_the_coupling_eV": 1.54, "valence_top_at": "near k = (0, 0, 0.17)", "conduction_bottom_at": "near k = (0.5, 0.09, 0.05)", "valence_spin_splitting_meV": 0, "conduction_spin_splitting_meV": 1}, "structure": {"cell": {"a": 9.845, "b": 5.373, "c": 5.243}, "sites": [["Mg", "4a", 0.1481, 0.1017, 0], ["P", "4a", 0.0047, 0.7274, 0.1435], ["P", "4a", 0.122, 0.4465, 0.3429]], "relaxed_in": "r²SCAN", "starting_structure": "a calculated one from the Alexandria database"}, "ground_state": {"method": "r²SCAN", "program": "dft", "energy_above_hull_meV_per_atom": 63, "magnetic_order": "none"}, "notes_on_the_results": {"notes": ["Without the coupling, neither edge is a threefold level that lies clear of the other bands, so no split-off energy is given.", "Spins at the valence edge: the band's two branches lie within 1 meV of each other. The edge lies 0.200 Å⁻¹ from Γ, where time reversal makes them meet, and 75 meV higher than the band there. That is more than the splitting, so the edge has been moved by something else, and no linear coefficient describes it.", "Spins at the conduction edge: the band's two branches lie 1.4 meV apart. The edge lies 0.126 Å⁻¹ from the zone-boundary point k = (0.5, 0, 0), where time reversal makes them meet, and 33 meV lower than the band there. That is more than the splitting, so the edge has been moved by something else, and no linear coefficient describes it."]}, "run_times": {"this_property": ["r²SCAN+SOC single point with band energies (12 atoms, 36 k-points, with a search for the band edges over many further k-points): 51 s on 16 vCPUs (AMD EPYC)."]}}